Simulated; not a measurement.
{"material": "amorphous Si₈₇Y₁₃ oxide", "family": "silicate glasses and oxynitrides", "design": {"base": "Si", "second": "Y", "second_percent": 13, "third": null, "third_percent": 0, "fourth": null, "fourth_percent": 0, "nitrogen": 0}, "nominal_atomic_percent": {"O": 65.93, "Si": 29.64, "Y": 4.43}, "method": "One cell of this glass, which learned potentials quenched from the melt and DFT then relaxed. One cell's values scatter about the glass's. Springs kept the hot anions from pairing. So fast a quench leaves more disorder than a real glass has, and the composition may really crystallise or unmix. VASP then calculated the cells in r²SCAN+rVV10 at one k-point, without spin. A cell counts as relaxed if no force is over 0.15 eV/Å. A learned potential proposes how the ions follow a strain or a field, and directions in which it slides are pinned. That can leave one cell's modulus a fifth too high. The moduli are Voigt's averages, an upper bound. Neighbours are counted within 1.32 times the cation's usual distance to its three nearest anions, and their means are over the cations. The mean bond length averages each kind of bond's median. The formation energy is from the elements' crystals and molecules, whose runs had their own cutoff and k-meshes, with no correction. The electrons' responses are plain r²SCAN's. The spectrum is of independent electrons on a finer mesh, with the empty bands raised by HSE06's shift. Tauc's line is fitted where α is 30,000 to 200,000 per cm, and no gap is given where it ends well below the cells' lowest transitions. The index is at 633 nm, from ε∞ in a finite field, with that spectrum's dispersion.", "check_against_measurements": {"summary": "Against measurements on dense films and bulk glasses of oxides and oxynitrides, this method's mean error, and its root-mean-square error in a change, were: density 1% low and 5% (45 cases); Young's modulus 18% low and 21% (29 cases); index 1% high and 3% (34 cases); dielectric constant κ 3% low and 37% (76 cases); Tauc gap 13% low and 23% (31 cases, and 1 with no value). Over amorphous materials of all sorts, they were 1% high and 2% for 50 bond lengths, and 1% high and 13% for 53 coordination numbers. No formation energy or thermal conductivity was compared.", "properties": {"density": {"bar": "met", "least_change_taken_as_resolved": "12%"}, "Young's modulus": {"bar": "missed, with an error in a change of 21% (23% among films), against a bar of 11% and 64% for predicting no change", "least_change_taken_as_resolved": "26%"}, "refractive index": {"bar": "missed, with an error in a change of 4.1% among films, against a bar of 3.5% and 19% for predicting no change", "least_change_taken_as_resolved": "7%"}, "dielectric constant κ": {"bar": "missed, with an error in a change of 37% (45% among films), against a bar of 15% and 90% for predicting no change", "least_change_taken_as_resolved": "57%"}, "Tauc gap": {"bar": "missed, with an error in a change of 23%, against a bar of 9% and 39% for predicting no change", "least_change_taken_as_resolved": "26%"}, "mean bond length": {"bar": "missed, with an error in a change of 2.7% among films, against a bar of 2% and 22% for predicting no change", "least_change_taken_as_resolved": "4%"}, "mean coordination number": {"bar": "missed, with an error in a change of 13% (15% among films), against a bar of 10% and 69% for predicting no change", "least_change_taken_as_resolved": "17%"}}}, "atoms_in_the_cell": {"O": 64, "Si": 29, "Y": 4}, "density_g_per_cm3": 2.678, "youngs_modulus_gpa": 73.685, "mean_coordination": 4.242, "mean_bond_length_angstrom": 1.728, "formation_energy_ev_per_atom": -3.038, "static_dielectric_constant": 5.456, "refractive_index": 1.548, "tauc_gap_ev": 6.672, "bulk_modulus_gpa": 42.43, "shear_modulus_gpa": 30.434, "electronic_dielectric_constant": 2.368, "hse06_gap_between_levels_at_gamma_ev": 5.89, "failures": [], "structure_from_the_learned_potential": {"cubic_cell_side_angstrom": 11.159, "positions_angstrom": {"O": [[9.808, 6.755, 9.163], [8.483, 1.235, 9.879], [5.959, 4.674, 4.415], [4.367, 10.432, 3.071], [1.654, 9.773, 10.748], [0.089, 7.642, 11.007], [5.913, 0.229, 10.018], [1.879, 3.074, 9.375], [0.409, 5.665, 1.653], [9.635, 7.33, 6.583], [2.851, 4.749, 0.017], [9.15, 9.75, 6.934], [1.917, 0.727, 8.576], [2.552, 1.063, 11.031], [2.124, 10.808, 1.96], [5.476, 1.089, 1.532], [0.001, 10.639, 5.82], [2.487, 7.805, 1.101], [3.569, 4.885, 5.826], [4.83, 6.712, 8.864], [6.421, 8.189, 3.832], [6.706, 6.428, 10.745], [1.4, 1.826, 6.123], [7.196, 0.005, 7.869], [6.725, 9.909, 1.905], [0.508, 4.54, 6.94], [4.306, 10.196, 0.433], [8.44, 2.164, 3.888], [7.422, 7.078, 8.264], [10.047, 3.084, 8.539], [5.813, 4.466, 7.082], [11.135, 1.477, 10.312], [1.517, 8.182, 5.199], [2.628, 5.257, 8.584], [1.652, 4.882, 3.723], [9.858, 3.033, 5.85], [6.602, 9.109, 6.311], [0.626, 9.695, 8.204], [10.194, 0.626, 8.033], [9.184, 5.807, 0.32], [10.827, 6.346, 4.216], [2.731, 10.026, 6.828], [2.051, 11.071, 4.449], [5.098, 3.602, 2.229], [8.954, 5.011, 7.362], [4.646, 6.145, 2.659], [4.193, 8.735, 5.171], [7.064, 2.388, 6.206], [5.579, 6.743, 5.922], [2.923, 7.376, 7.094], [5.887, 1.669, 4.006], [5.938, 8.785, 9.816], [10.32, 3.89, 3.318], [8.862, 9.118, 3.54], [0.367, 5.12, 10.139], [3.453, 1.717, 3.09], [10.98, 1.426, 4.063], [7.107, 5.229, 1.959], [7.649, 0.072, 5.257], [4.493, 2.191, 7.104], [6.536, 2.464, 8.73], [3.637, 10.044, 9.129], [7.867, 7.68, 1.594], [2.371, 7.598, 9.619]], "Si": [[7.267, 1.598, 4.832], [1.533, 1.583, 9.891], [10.587, 10.427, 7.335], [1.618, 8.111, 10.987], [10.454, 6.283, 10.574], [2.193, 10.319, 8.306], [5.353, 10.672, 1.815], [1.884, 4.634, 9.957], [7.535, 8.723, 2.769], [2.607, 10.719, 0.462], [10.158, 3.954, 7.148], [7.638, 10.311, 6.581], [5.727, 8.198, 5.276], [5.006, 2.104, 2.733], [2.827, 8.65, 6.005], [6.285, 7.209, 9.4], [0.83, 0.749, 5.134], [5.932, 2.862, 7.264], [3.001, 0.168, 3.217], [0.118, 5.197, 3.13], [5.186, 5.187, 5.763], [5.006, 10.063, 9.979], [5.73, 5.011, 2.82], [8.947, 6.579, 7.813], [3.262, 6.767, 8.576], [7.722, 6.257, 0.862], [9.913, 1.655, 9.229], [7.049, 0.999, 9.133], [9.932, 2.669, 4.274]], "Y": [[2.678, 5.786, 1.86], [10.321, 8.353, 4.886], [2.638, 3.183, 7.095], [1.51, 5.937, 5.59]]}}, "structure_relaxed_by_dft": {"cubic_cell_side_angstrom": 11.081, "positions_angstrom": {"O": [[9.756, 6.458, 9.341], [8.426, 1.289, 9.888], [5.931, 4.645, 4.41], [4.341, 10.363, 3.052], [1.696, 9.734, 10.534], [0.105, 7.611, 10.932], [5.884, 0.276, 10.012], [2.002, 3.024, 9.32], [0.288, 5.677, 1.443], [9.976, 7.292, 6.779], [2.982, 4.766, 0.029], [9.002, 9.622, 6.862], [1.885, 0.662, 8.556], [2.582, 1.058, 11.002], [2.079, 10.619, 1.928], [5.39, 1.143, 1.536], [11.02, 10.536, 5.817], [2.523, 7.814, 1.017], [3.488, 4.84, 5.706], [4.869, 6.766, 8.715], [6.388, 8.201, 3.832], [6.689, 6.337, 10.613], [1.358, 1.777, 6.093], [7.147, 0.066, 7.852], [6.717, 9.909, 1.885], [0.549, 4.46, 6.876], [4.311, 10.112, 0.436], [8.339, 2.144, 3.806], [7.532, 7.108, 8.194], [9.976, 3.023, 8.416], [5.693, 4.467, 7.064], [0.006, 1.523, 10.272], [1.456, 8.113, 5.085], [2.723, 5.194, 8.51], [1.559, 4.963, 3.533], [9.803, 3.046, 5.715], [6.431, 9.097, 6.328], [0.561, 9.537, 8.2], [10.063, 0.531, 8.058], [9.106, 5.653, 0.495], [10.602, 6.309, 4.066], [2.625, 9.904, 6.835], [1.986, 10.91, 4.432], [4.858, 3.644, 2.286], [8.945, 5.024, 7.24], [4.634, 6.207, 2.717], [4.095, 8.714, 5.077], [7.054, 2.447, 6.166], [5.483, 6.727, 5.865], [2.88, 7.272, 6.957], [5.765, 1.729, 4.014], [6.025, 8.756, 9.765], [10.243, 3.826, 3.144], [8.831, 9.071, 3.483], [0.491, 5.004, 10.121], [3.317, 1.669, 3.072], [10.889, 1.377, 3.995], [6.977, 5.125, 1.927], [7.518, 0.091, 5.222], [4.492, 2.131, 7.014], [6.485, 2.514, 8.702], [3.692, 9.95, 9.039], [7.72, 7.601, 1.583], [2.369, 7.56, 9.458]], "Si": [[7.173, 1.626, 4.795], [1.565, 1.565, 9.85], [10.453, 10.265, 7.335], [1.622, 8.066, 10.826], [10.509, 6.089, 10.814], [2.14, 10.155, 8.355], [5.324, 10.637, 1.8], [2.008, 4.579, 9.895], [7.485, 8.693, 2.735], [2.627, 10.615, 0.447], [10.1, 3.911, 7.052], [7.513, 10.267, 6.561], [5.623, 8.191, 5.237], [4.857, 2.121, 2.743], [2.743, 8.593, 5.928], [6.342, 7.193, 9.286], [0.78, 0.698, 5.111], [5.896, 2.865, 7.223], [2.928, 0.098, 3.196], [0.013, 5.204, 2.963], [5.102, 5.17, 5.72], [5.036, 9.996, 9.905], [5.644, 4.991, 2.838], [9.082, 6.521, 7.902], [3.296, 6.724, 8.441], [7.63, 6.163, 0.86], [9.854, 1.639, 9.197], [7.006, 1.055, 9.125], [9.846, 2.633, 4.153]], "Y": [[2.745, 5.833, 1.834], [10.22, 8.297, 4.892], [2.637, 3.125, 7.026], [1.414, 5.891, 5.512]]}}, "run_times": ["melt and quench on the learned potential PET-MAD-S 1.6 (with VASP's single points, to correct its pressure), 6 runs (97 to 102 atoms): 4,689 to 10,031 s each on 4 vCPUs (AMD EPYC, Intel Xeon).", "r²SCAN+rVV10 relaxation in VASP, 6 runs (97 to 102 atoms): 278 to 676 s each on 16 vCPUs (AMD EPYC).", "r²SCAN response to a field in VASP, 3 runs (97 to 102 atoms): 1,755 to 2,479 s each on 16 vCPUs (AMD EPYC).", "r²SCAN+rVV10 force constants in VASP, 3 runs (97 to 102 atoms): 431 to 699 s each on 16 vCPUs (AMD EPYC, Intel Xeon).", "r²SCAN+rVV10 elastic constants in VASP, 5 runs (97 to 102 atoms): 1,066 to 1,884 s each on 16 vCPUs (AMD EPYC, Intel Xeon).", "HSE06 levels in VASP, 3 runs (97 to 102 atoms): 194 to 211 s each on 16 vCPUs (AMD EPYC).", "r²SCAN optical spectrum in VASP, 3 runs (97 to 102 atoms): 395 to 840 s each on 16 vCPUs (AMD EPYC, Intel Xeon).", "r²SCAN response to a field in VASP (again, by damped steps, as the Born charges had missed their sum rule), 2 runs (97 to 102 atoms): 909 to 3,107 s each on 16 vCPUs (AMD EPYC, Intel Xeon)."]}